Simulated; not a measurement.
{"formula": "Ni3Zn2Ge", "space_group": "P-3m1", "property": "Bader charges", "method": {"name": "r²SCAN, with Bader's analysis of the density", "program": "our DFT code", "known_error": "In our tests on over 100 crystals, our DFT code's and VASP's mean charges of an element differed by 0.01 e in the median, and by about 0.3 e at most, in perchlorates, where our DFT code's match a calculation with all the electrons."}, "notes": ["A Bader charge is not an oxidation state: in a salt it's usually smaller, and in an alloy it also counts how the atoms share the space.", "Our own script averages the atoms' charges, and gives any maximum of the density on a bond between two like atoms of a non-metal or metalloid to those atoms.", "Electrons between the atoms, as in an electride, count as an atom's unless the density has a maximum there."], "values": {"mean_charges_e": {"Ni": -0.2, "Zn": 0.3, "Ge": 0.02}, "mean_basin_volumes_Å3": {"Ni": 11.7, "Zn": 10.9, "Ge": 13.6}}, "structure": {"cell": {"a": 4.045, "c": 4.972}, "sites": [["Ni", "1a", 0, 0, 0], ["Ni", "2d", "1/3", "2/3", 0.3515], ["Zn", "2d", "1/3", "2/3", 0.8524], ["Ge", "1b", 0, 0, 0.5]], "relaxed_in": "r²SCAN", "starting_structure": "a calculated one from the Alexandria database"}, "ground_state": {"method": "r²SCAN", "program": "our DFT code", "energy_above_hull_meV_per_atom": 15, "magnetic_order": "none"}, "run_times": {"this_property": ["Our DFT code, r²SCAN single point with Bader charges (6 atoms, 1,152 k-points): 23 s on 4 vCPUs (AMD EPYC)."]}}